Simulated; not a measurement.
{"material": "Cd(0001) on WSi₂(001) (molybdenum disilicide structure)", "family": "metal films on silicides and a germanide", "design": {"metal": "Cd(0001)", "substrate": "WSi2(001)"}, "interface": "Cd(0001) on WSi₂(001) (molybdenum disilicide structure)", "metal_structure": "hcp", "model": "A clean film on a clean face, at 0 K. It is strained to a common cell with at least six of its atoms to a layer, and never to a smaller one or a multiple of that, even where the two lattices match, so it usually meets the face at many different sites. The work of adhesion is the work to part them, or twice the metal's surface energy if that is less. The contact angle follows from it by the Young–Dupré equation.", "method": "r²SCAN+rVV10 with PAW at 450 eV, in the DFT code. The learned potential PET-MAD searched for the face's reconstruction and the film's placing, and DFT relaxed the lowest that it found, with the ceramic's lower half held and the film's outer layers rigid. There is no dipole correction. Each material's crystal and surface energy, and an insulator's band edges, were calculated once beforehand, and aren't among this design's timed runs.", "check_against_measurements": {"summary": "No measurement of wetting was found for these crystals, so the values are unchecked. On insulating oxides and halides, the same method's changes were 0.73 J/m² off, against 0.84 for predicting none.", "properties": {}}, "known_limit": "The work to part is the strained film's, while the metal's surface energy is the unstrained one. The contact angle, the cap on the work of adhesion and any interface energy therefore mix the two, and may be biased where the strain changes the film's area by over 5%, as it does in this cell. The size of that bias wasn't calculated.", "work_of_adhesion_J_per_m2": 0.92, "work_to_part_J_per_m2": 1.56, "work_to_part_before_sides_relax_J_per_m2": 1.87, "work_to_part_by_PET_MAD_J_per_m2": 0.98, "given_back_as_sides_relax_J_per_m2": {"film": 0.28, "ceramic": 0.03}, "contact_angle_degrees": 0, "metal_surface_energy_J_per_m2": 0.46, "ceramic_surface_energy_mean_of_both_faces_J_per_m2": 2.97, "first_layer_above_highest_ceramic_atom_angstrom": 2.53, "first_layer_to_nearest_ceramic_atom": {"Cd–Si": {"least_angstrom": 2.65, "mean_angstrom": 2.94, "film_atoms": 16, "film_atoms_near_the_least": 11, "near_means_within_angstrom": 0.35}, "Cd–W": {"least_angstrom": 3.06, "mean_angstrom": 4.07, "film_atoms": 16, "film_atoms_near_the_least": 4, "near_means_within_angstrom": 0.35}}, "in_the_top_angstrom_of_a_cell_of_the_bare_face": "1 Si", "area_angstrom2": 113.0, "film_principal_strains": [-0.0224, -0.0534], "angle_as_laid_between_film_shortest_in_plane_bond_and_face_shortest_repeat_degrees": 4.1, "k_mesh": [3, 3, 1], "crystals": ["WSi₂ is indexed in I4/mmm, with a = 3.205 Å, c = 7.796 Å, as DFT relaxed it. It started from the Crystallography Open Database's entry 1532195, which PET-MAD relaxed first."], "structure_relaxed_by_PET_MAD": {"cell_angstrom": [[3.205, 9.616, 0.0], [-9.616, 6.411, 0.0], [0.0, 0.0, 33.042]], "elements": ["Si", "Si", "Si", "Si", "Si", "Si", "Si", "Si", "Si", "Si", "Si", "W", "W", "W", "W", "W", "W", "W", "W", "W", "W", "W", "Si", "Si", "Si", "Si", "Si", "Si", "Si", "Si", "Si", "Si", "Si", "Si", "Si", "Si", "Si", "Si", "Si", "Si", "Si", "Si", "Si", "Si", "W", "W", "W", "W", "W", "W", "W", "W", "W", "W", "W", "Si", "Si", "Si", "Si", "Si", "Si", "Si", "Si", "Si", "Si", "Si", "Si", "Si", "Si", "Si", "Si", "Si", "Si", "Si", "Si", "Si", "Si", "W", "W", "W", "W", "W", "W", "W", "W", "W", "W", "W", "Si", "Si", "Si", "Si", "Si", "Si", "Si", "Si", "Si", "Si", "Si", "Cd", "Cd", "Cd", "Cd", "Cd", "Cd", "Cd", "Cd", "Cd", "Cd", "Cd", "Cd", "Cd", "Cd", "Cd", "Cd", "Cd", "Cd", "Cd", "Cd", "Cd", "Cd", "Cd", "Cd", "Cd", "Cd", "Cd", "Cd", "Cd", "Cd", "Cd", "Cd", "Cd", "Cd", "Cd", "Cd", "Cd", "Cd", "Cd", "Cd", "Cd", "Cd", "Cd", "Cd", "Cd", "Cd", "Cd", "Cd", "Cd", "Cd", "Cd", "Cd", "Cd", "Cd", "Cd", "Cd", "Cd", "Cd", "Cd", "Cd", "Cd", "Cd", "Cd", "Cd"], "positions_angstrom": [[-4.808, 8.013, 5.5], [-4.808, 11.219, 5.5], [-4.808, 14.424, 5.5], [-1.603, 4.808, 5.5], [-1.603, 8.013, 5.5], [-1.603, 11.219, 5.5], [-4.808, 4.808, 5.5], [-8.014, 8.013, 5.5], [1.602, 4.808, 5.5], [1.602, 8.013, 5.5], [-1.603, 1.603, 5.5], [-6.411, 6.411, 6.761], [-6.411, 9.616, 6.761], [-6.411, 12.822, 6.761], [-3.206, 3.206, 6.761], [-3.206, 6.411, 6.761], [-3.206, 9.616, 6.761], [-3.206, 12.822, 6.761], [-0.0, 0.0, 6.761], [-0.0, 3.206, 6.761], [-0.0, 6.411, 6.761], [-0.0, 9.616, 6.761], [-4.808, 8.014, 8.028], [-4.808, 11.219, 8.028], [-4.808, 14.424, 8.028], [-1.603, 4.808, 8.028], [-1.603, 8.014, 8.028], [-1.603, 11.219, 8.028], [-4.808, 4.808, 8.028], [-8.014, 8.014, 8.028], [1.603, 4.808, 8.028], [1.603, 8.014, 8.028], [-1.603, 1.603, 8.028], [-6.411, 6.411, 9.328], [-6.411, 9.616, 9.328], [-6.411, 12.822, 9.328], [-3.205, 3.206, 9.328], [-3.205, 6.411, 9.328], [-3.205, 9.616, 9.328], [-3.205, 12.822, 9.328], [-0.0, 0.0, 9.328], [-0.0, 3.206, 9.328], [0.0, 6.411, 9.328], [0.0, 9.616, 9.328], [-4.808, 8.014, 10.631], [-4.808, 11.219, 10.631], [-4.808, 14.424, 10.631], [-1.603, 4.808, 10.631], [-1.603, 8.014, 10.631], [-1.603, 11.219, 10.631], [-4.808, 4.808, 10.631], [-8.014, 8.014, 10.631], [1.603, 4.808, 10.631], [1.603, 8.014, 10.631], [-1.603, 1.603, 10.631], [-6.409, 6.409, 11.923], [-6.409, 9.615, 11.926], [-6.41, 12.82, 11.926], [-3.206, 3.206, 11.923], [-3.205, 6.413, 11.928], [-3.203, 9.619, 11.926], [-3.202, 12.824, 11.926], [0.002, -0.002, 11.923], [0.006, 3.205, 11.923], [0.006, 6.411, 11.927], [0.001, 9.617, 11.928], [-4.806, 8.015, 13.247], [-4.804, 11.216, 13.247], [-4.806, 14.422, 13.242], [-1.596, 4.808, 13.226], [-1.599, 8.019, 13.242], [-1.604, 11.22, 13.248], [-4.809, 4.81, 13.248], [-8.005, 8.009, 13.24], [1.609, 4.803, 13.248], [1.602, 8.01, 13.242], [-1.601, 1.601, 13.234], [-6.415, 6.408, 14.513], [-6.41, 9.608, 14.527], [-6.42, 12.816, 14.494], [-3.198, 3.205, 14.485], [-3.196, 6.411, 14.488], [-3.194, 9.626, 14.526], [-3.204, 12.833, 14.519], [3.198, 9.615, 14.482], [0.004, 3.204, 14.481], [0.001, 6.41, 14.49], [0.007, 9.617, 14.5], [-4.775, 7.986, 15.793], [-4.831, 11.242, 15.79], [-4.855, 14.441, 15.8], [-1.589, 4.768, 15.771], [-1.579, 8.01, 15.794], [-1.547, 11.252, 15.812], [-4.773, 4.802, 15.822], [-8.047, 8.012, 15.805], [1.592, 4.82, 15.83], [1.617, 8.024, 15.817], [-1.585, 1.617, 15.8], [1.641, 15.864, 18.026], [1.532, 12.928, 18.306], [1.377, 10.036, 18.243], [4.606, 16.851, 18.43], [-0.806, 17.224, 18.953], [-0.978, 14.416, 18.679], [-1.062, 11.574, 18.846], [2.119, 18.348, 19.318], [-2.977, 19.1, 17.703], [-3.171, 16.046, 17.661], [-3.422, 12.942, 17.718], [0.028, 19.572, 17.665], [-5.351, 20.499, 18.542], [-5.454, 17.626, 18.585], [-5.523, 14.712, 18.785], [-2.488, 21.45, 19.267], [0.889, 17.287, 22.016], [0.811, 14.474, 21.909], [0.63, 11.66, 21.888], [3.608, 18.447, 22.06], [-1.585, 18.974, 21.148], [-1.703, 16.087, 21.566], [-1.862, 13.257, 21.33], [1.138, 20.084, 21.703], [-4.029, 20.486, 21.988], [-4.147, 17.682, 21.924], [-4.272, 14.86, 21.826], [-1.246, 21.647, 22.064], [3.254, 15.773, 20.923], [3.116, 12.878, 21.026], [-6.694, 16.423, 21.057], [-3.688, 23.256, 21.66], [1.639, 15.809, 24.756], [1.439, 13.004, 24.756], [1.238, 10.2, 24.756], [4.244, 17.011, 24.756], [-0.765, 17.412, 24.756], [-0.965, 14.607, 24.756], [-1.166, 11.802, 24.756], [1.839, 18.614, 24.756], [-3.169, 19.015, 24.756], [-3.369, 16.21, 24.756], [-3.57, 13.405, 24.756], [-0.565, 20.217, 24.756], [-5.573, 20.617, 24.756], [-5.774, 17.813, 24.756], [-5.974, 15.008, 24.756], [-2.969, 21.819, 24.756], [0.904, 17.278, 27.542], [0.704, 14.474, 27.542], [0.504, 11.669, 27.542], [3.509, 18.48, 27.542], [-1.5, 18.881, 27.542], [-1.7, 16.076, 27.542], [-1.9, 13.272, 27.542], [1.105, 20.083, 27.542], [-3.904, 20.484, 27.542], [-4.104, 17.679, 27.542], [-4.304, 14.874, 27.542], [-1.299, 21.686, 27.542], [3.309, 15.676, 27.542], [3.108, 12.871, 27.542], [-6.708, 16.477, 27.542], [-3.703, 23.288, 27.542]]}, "structure_relaxed_by_DFT": {"cell_angstrom": [[3.205, 9.616, 0.0], [-9.616, 6.411, 0.0], [0.0, 0.0, 33.042]], "elements": ["Si", "Si", "Si", "Si", "Si", "Si", "Si", "Si", "Si", "Si", "Si", "W", "W", "W", "W", "W", "W", "W", "W", "W", "W", "W", "Si", "Si", "Si", "Si", "Si", "Si", "Si", "Si", "Si", "Si", "Si", "Si", "Si", "Si", "Si", "Si", "Si", "Si", "Si", "Si", "Si", "Si", "W", "W", "W", "W", "W", "W", "W", "W", "W", "W", "W", "Si", "Si", "Si", "Si", "Si", "Si", "Si", "Si", "Si", "Si", "Si", "Si", "Si", "Si", "Si", "Si", "Si", "Si", "Si", "Si", "Si", "Si", "W", "W", "W", "W", "W", "W", "W", "W", "W", "W", "W", "Si", "Si", "Si", "Si", "Si", "Si", "Si", "Si", "Si", "Si", "Si", "Cd", "Cd", "Cd", "Cd", "Cd", "Cd", "Cd", "Cd", "Cd", "Cd", "Cd", "Cd", "Cd", "Cd", "Cd", "Cd", "Cd", "Cd", "Cd", "Cd", "Cd", "Cd", "Cd", "Cd", "Cd", "Cd", "Cd", "Cd", "Cd", "Cd", "Cd", "Cd", "Cd", "Cd", "Cd", "Cd", "Cd", "Cd", "Cd", "Cd", "Cd", "Cd", "Cd", "Cd", "Cd", "Cd", "Cd", "Cd", "Cd", "Cd", "Cd", "Cd", "Cd", "Cd", "Cd", "Cd", "Cd", "Cd", "Cd", "Cd", "Cd", "Cd", "Cd", "Cd"], "positions_angstrom": [[-4.808, 8.013, 5.5], [-4.808, 11.219, 5.5], [-4.808, 14.424, 5.5], [-1.603, 4.808, 5.5], [-1.603, 8.013, 5.5], [-1.603, 11.219, 5.5], [-4.808, 4.808, 5.5], [-8.014, 8.013, 5.5], [1.602, 4.808, 5.5], [1.602, 8.013, 5.5], [-1.603, 1.603, 5.5], [-6.411, 6.411, 6.761], [-6.411, 9.616, 6.761], [-6.411, 12.822, 6.761], [-3.206, 3.206, 6.761], [-3.206, 6.411, 6.761], [-3.206, 9.616, 6.761], [-3.206, 12.822, 6.761], [-0.0, 0.0, 6.761], [-0.0, 3.206, 6.761], [-0.0, 6.411, 6.761], [-0.0, 9.616, 6.761], [-4.808, 8.014, 8.028], [-4.808, 11.219, 8.028], [-4.808, 14.424, 8.028], [-1.603, 4.808, 8.028], [-1.603, 8.014, 8.028], [-1.603, 11.219, 8.028], [-4.808, 4.808, 8.028], [-8.014, 8.014, 8.028], [1.603, 4.808, 8.028], [1.603, 8.014, 8.028], [-1.603, 1.603, 8.028], [-6.411, 6.411, 9.328], [-6.411, 9.616, 9.328], [-6.411, 12.822, 9.328], [-3.205, 3.206, 9.328], [-3.205, 6.411, 9.328], [-3.205, 9.616, 9.328], [-3.205, 12.822, 9.328], [0.0, 0.0, 9.328], [0.0, 3.206, 9.328], [0.0, 6.411, 9.328], [0.0, 9.616, 9.328], [-4.808, 8.014, 10.631], [-4.808, 11.219, 10.631], [-4.808, 14.424, 10.631], [-1.603, 4.808, 10.631], [-1.603, 8.014, 10.631], [-1.603, 11.219, 10.631], [-4.808, 4.808, 10.631], [-8.014, 8.014, 10.631], [1.603, 4.808, 10.631], [1.603, 8.014, 10.631], [-1.603, 1.603, 10.631], [-6.409, 6.409, 11.945], [-6.41, 9.616, 11.947], [-6.414, 12.819, 11.944], [-3.206, 3.207, 11.936], [-3.207, 6.413, 11.944], [-3.204, 9.62, 11.948], [-3.206, 12.825, 11.946], [-0.002, -0.002, 11.936], [0.002, 3.204, 11.938], [0.001, 6.413, 11.94], [0.0, 9.618, 11.94], [-4.803, 8.018, 13.26], [-4.81, 11.22, 13.261], [-4.809, 14.428, 13.249], [-1.594, 4.812, 13.225], [-1.606, 8.022, 13.25], [-1.614, 11.226, 13.258], [-4.812, 4.811, 13.257], [-8.0, 8.013, 13.249], [1.604, 4.804, 13.252], [1.599, 8.014, 13.238], [-1.6, 1.605, 13.234], [-6.415, 6.402, 14.543], [-6.402, 9.601, 14.565], [-6.439, 12.819, 14.503], [-3.185, 3.21, 14.497], [-3.189, 6.409, 14.507], [-3.187, 9.637, 14.561], [-3.222, 12.84, 14.555], [3.193, 9.617, 14.491], [-0.006, 3.201, 14.51], [-0.01, 6.415, 14.506], [0.024, 9.621, 14.512], [-4.778, 7.977, 15.806], [-4.838, 11.243, 15.807], [-4.858, 14.458, 15.808], [-1.596, 4.782, 15.765], [-1.566, 8.055, 15.8], [-1.55, 11.298, 15.822], [-4.792, 4.784, 15.835], [-8.034, 8.001, 15.807], [1.585, 4.794, 15.83], [1.609, 8.025, 15.822], [-1.598, 1.581, 15.822], [1.673, 15.883, 17.959], [1.525, 12.868, 18.082], [1.359, 9.967, 18.209], [4.59, 16.779, 18.32], [-0.794, 17.174, 18.912], [-0.929, 14.389, 18.63], [-1.042, 11.558, 18.867], [2.13, 18.337, 19.333], [-2.954, 19.063, 17.704], [-3.2, 16.0, 17.622], [-3.425, 12.883, 17.689], [0.11, 19.496, 17.611], [-5.394, 20.446, 18.452], [-5.522, 17.586, 18.525], [-5.569, 14.679, 18.738], [-2.562, 21.438, 19.225], [0.864, 17.266, 21.896], [0.778, 14.46, 21.813], [0.59, 11.647, 21.805], [3.604, 18.42, 21.947], [-1.635, 18.985, 20.964], [-1.745, 16.089, 21.481], [-1.906, 13.255, 21.24], [1.095, 20.067, 21.699], [-4.067, 20.481, 21.888], [-4.181, 17.687, 21.837], [-4.306, 14.859, 21.811], [-1.27, 21.642, 21.925], [3.218, 15.75, 20.778], [3.06, 12.857, 20.876], [-6.717, 16.416, 20.99], [-3.707, 23.236, 21.467], [1.643, 15.814, 24.6], [1.442, 13.009, 24.6], [1.242, 10.204, 24.6], [4.247, 17.016, 24.6], [-0.761, 17.416, 24.6], [-0.962, 14.612, 24.6], [-1.162, 11.807, 24.6], [1.843, 18.618, 24.6], [-3.165, 19.019, 24.6], [-3.366, 16.214, 24.6], [-3.566, 13.41, 24.6], [-0.561, 20.221, 24.6], [-5.569, 20.622, 24.6], [-5.77, 17.817, 24.6], [-5.97, 15.012, 24.6], [-2.965, 21.824, 24.6], [0.908, 17.283, 27.385], [0.708, 14.478, 27.385], [0.508, 11.673, 27.385], [3.513, 18.485, 27.385], [-1.496, 18.886, 27.385], [-1.696, 16.081, 27.385], [-1.896, 13.276, 27.385], [1.109, 20.088, 27.385], [-3.9, 20.488, 27.385], [-4.1, 17.684, 27.385], [-4.3, 14.879, 27.385], [-1.295, 21.69, 27.385], [3.312, 15.68, 27.385], [3.112, 12.875, 27.385], [-6.705, 16.482, 27.385], [-3.7, 23.293, 27.385]]}, "work_of_adhesion_is_capped": "The calculated work to part is larger than the metal's own work of cohesion, so the work of adhesion is the latter. The work to part is the interface's, and a margin of under about 0.1 J/m² doesn't settle which would break first.", "notes_on_the_results": {"warnings": ["In every placing that PET-MAD tried, some atom left its layer, so this interface is not abrupt."]}, "run_times": ["search of a film's placings with PET-MAD (163 atoms): 238 s on 16 vCPUs (AMD EPYC).", "r²SCAN+rVV10 relaxation of a slab, 5 runs (64 to 163 atoms): 90 to 1,846 s each on 16 vCPUs (AMD EPYC, Intel Xeon)."]}